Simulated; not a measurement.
{"formula": "C24H32N6O2S4", "space_group": "P-1", "property": "electric field gradients and quadrupole couplings", "method": {"name": "r²SCAN+rVV10", "program": "dft", "known_error": "In our tests on 74 crystals, 83 quadrupole couplings of various elements lay typically 10% from the measured ones, and within 25% four times in five, though small ones can be far off."}, "notes": ["The gradients are for atoms at rest. Vzz is the tensor's principal value of largest size. A coupling is the size of eQVzz/h, for the isotope's tabulated quadrupole moment Q (Stone, IAEA, INDC(NDS)-0833, 2021). A site's number counts its element's sites in the structure's order.", "Our tests had no ²H, and no ¹⁴N in a molecule. Where water or a CH₃, NH₃ or NH₄ group turns, a measured coupling is an average, and can be far smaller.", "The remaining notes are on the crystal's structure and ground state.", "In a crystal of molecules, the gap in r²SCAN+rVV10 was typically 35 to 45% narrower than by G₀W₀ in our tests."], "caution": "Some of these results are doubtful; see the notes after them.", "structure": {"cell": {"a": 6.011, "b": 9.668, "c": 11.893, "alpha": 97.26, "beta": 93.49, "gamma": 98.08}, "sites": [["C", "2i", 0.0967, 0.2399, 0.1449], ["C", "2i", 0.119, 0.3622, 0.0937], ["C", "2i", 0.0926, 0.0553, 0.5145], ["C", "2i", 0.1762, 0.9941, 0.1585], ["C", "2i", 0.188, 0.1225, 0.0989], ["C", "2i", 0.2332, 0.3685, -0.0041], ["C", "2i", 0.2293, 0.6576, 0.592], ["C", "2i", 0.2974, 0.1288, -0.001], ["C", "2i", 0.3205, 0.251, 0.9477], ["C", "2i", 0.3589, 0.5413, 0.7524], ["C", "2i", 0.3902, 0.3984, 0.3904], ["C", "2i", 0.4005, 0.8631, 0.3162], ["H", "2i", -0.0524, 0.5458, 0.8687], ["H", "2i", -0.0096, 0.765, 0.778], ["H", "2i", 0.0263, 0.9789, 0.2054], ["H", "2i", 0.0934, 0.1529, 0.4776], ["H", "2i", 0.0731, 0.5848, 0.5914], ["H", "2i", 0.2084, 0.7624, 0.6327], ["H", "2i", 0.1814, 0.898, 0.1003], ["H", "2i", 0.2544, 0.4652, 0.9581], ["H", "2i", 0.21, 0.4604, 0.7337], ["H", "2i", 0.3274, 0.6218, 0.8206], ["H", "2i", 0.2664, 0.6654, 0.5044], ["H", "2i", 0.2772, 0.4515, 0.3402], ["H", "2i", 0.4241, 0.2327, 0.5672], ["H", "2i", 0.3612, 0.0365, -0.0404], ["H", "2i", 0.4063, 0.2541, 0.8703], ["H", "2i", 0.5009, 0.4923, 0.7808], ["O", "2i", 0.3307, 0.3496, 0.477], ["N", "2i", 0.2552, 0.0359, 0.5847], ["N", "2i", 0.4095, 0.604, 0.6511], ["N", "2i", 0.4256, 0.1446, 0.6087], ["S", "2i", 0.1898, 0.7302, 0.2829], ["S", "2i", 0.4245, 0.0233, 0.2598]], "relaxed_in": "r²SCAN+rVV10", "starting_structure": "a measured one from the Crystallography Open Database"}, "values": {"sites": {"C1": {"Vzz_1e21_V_per_m2": 2.72, "asymmetry": 0.22}, "C2": {"Vzz_1e21_V_per_m2": 2.98, "asymmetry": 0.13}, "C3": {"Vzz_1e21_V_per_m2": 2.76, "asymmetry": 0.52}, "C4": {"Vzz_1e21_V_per_m2": 2.8, "asymmetry": 0.4}, "C5": {"Vzz_1e21_V_per_m2": 2.56, "asymmetry": 0.58}, "C6": {"Vzz_1e21_V_per_m2": 2.94, "asymmetry": 0.16}, "C7": {"Vzz_1e21_V_per_m2": 3.21, "asymmetry": 0.17}, "C8": {"Vzz_1e21_V_per_m2": 2.84, "asymmetry": 0.16}, "C9": {"Vzz_1e21_V_per_m2": 3.11, "asymmetry": 0.09}, "C10": {"Vzz_1e21_V_per_m2": 3.03, "asymmetry": 0.17}, "C11": {"Vzz_1e21_V_per_m2": 3.38, "asymmetry": 0.57}, "C12": {"Vzz_1e21_V_per_m2": 2.16, "asymmetry": 0.72}, "H1": {"Vzz_1e21_V_per_m2": 2.88, "asymmetry": 0.06, "isotope": "2H", "quadrupole_coupling_size_MHz": 0.199, "highest_NQR_line_MHz": 0.152}, "H2": {"Vzz_1e21_V_per_m2": 2.87, "asymmetry": 0.07, "isotope": "2H", "quadrupole_coupling_size_MHz": 0.199, "highest_NQR_line_MHz": 0.152}, "H3": {"Vzz_1e21_V_per_m2": 2.72, "asymmetry": 0.02, "isotope": "2H", "quadrupole_coupling_size_MHz": 0.188, "highest_NQR_line_MHz": 0.142}, "H4": {"Vzz_1e21_V_per_m2": 2.63, "asymmetry": 0.08, "isotope": "2H", "quadrupole_coupling_size_MHz": 0.182, "highest_NQR_line_MHz": 0.14}, "H5": {"Vzz_1e21_V_per_m2": 2.77, "asymmetry": 0.06, "isotope": "2H", "quadrupole_coupling_size_MHz": 0.191, "highest_NQR_line_MHz": 0.147}, "H6": {"Vzz_1e21_V_per_m2": 2.7, "asymmetry": 0.07, "isotope": "2H", "quadrupole_coupling_size_MHz": 0.187, "highest_NQR_line_MHz": 0.143}, "H7": {"Vzz_1e21_V_per_m2": 2.72, "asymmetry": 0.02, "isotope": "2H", "quadrupole_coupling_size_MHz": 0.188, "highest_NQR_line_MHz": 0.142}, "H8": {"Vzz_1e21_V_per_m2": 2.92, "asymmetry": 0.06, "isotope": "2H", "quadrupole_coupling_size_MHz": 0.202, "highest_NQR_line_MHz": 0.154}, "H9": {"Vzz_1e21_V_per_m2": 2.69, "asymmetry": 0.07, "isotope": "2H", "quadrupole_coupling_size_MHz": 0.186, "highest_NQR_line_MHz": 0.143}, "H10": {"Vzz_1e21_V_per_m2": 2.69, "asymmetry": 0.08, "isotope": "2H", "quadrupole_coupling_size_MHz": 0.186, "highest_NQR_line_MHz": 0.143}, "H11": {"Vzz_1e21_V_per_m2": 2.72, "asymmetry": 0.06, "isotope": "2H", "quadrupole_coupling_size_MHz": 0.188, "highest_NQR_line_MHz": 0.144}, "H12": {"Vzz_1e21_V_per_m2": 2.53, "asymmetry": 0.1, "isotope": "2H", "quadrupole_coupling_size_MHz": 0.175, "highest_NQR_line_MHz": 0.136}, "H13": {"Vzz_1e21_V_per_m2": 2.53, "asymmetry": 0.22, "isotope": "2H", "quadrupole_coupling_size_MHz": 0.175, "highest_NQR_line_MHz": 0.14}, "H14": {"Vzz_1e21_V_per_m2": 2.86, "asymmetry": 0.06, "isotope": "2H", "quadrupole_coupling_size_MHz": 0.197, "highest_NQR_line_MHz": 0.151}, "H15": {"Vzz_1e21_V_per_m2": 2.87, "asymmetry": 0.06, "isotope": "2H", "quadrupole_coupling_size_MHz": 0.198, "highest_NQR_line_MHz": 0.152}, "H16": {"Vzz_1e21_V_per_m2": 2.72, "asymmetry": 0.09, "isotope": "2H", "quadrupole_coupling_size_MHz": 0.188, "highest_NQR_line_MHz": 0.146}, "O": {"Vzz_1e21_V_per_m2": -13.0, "asymmetry": 0.5, "isotope": "17O", "quadrupole_coupling_size_MHz": 8.04, "highest_NQR_line_MHz": 2.31}, "N1": {"Vzz_1e21_V_per_m2": -10.4, "asymmetry": 0.31, "Vzz_axis": "at 42° to its shortest bond (to C)", "isotope": "14N", "quadrupole_coupling_size_MHz": 5.14, "highest_NQR_line_MHz": 4.26}, "N2": {"Vzz_1e21_V_per_m2": -7.96, "asymmetry": 0.11, "Vzz_axis": "at 88° to its shortest bond (to C)", "isotope": "14N", "quadrupole_coupling_size_MHz": 3.93, "highest_NQR_line_MHz": 3.06}, "N3": {"Vzz_1e21_V_per_m2": -7.08, "asymmetry": 0.78, "Vzz_axis": "at 89° to the line to its nearest atom, an H", "isotope": "14N", "quadrupole_coupling_size_MHz": 3.5, "highest_NQR_line_MHz": 3.31}, "S1": {"Vzz_1e21_V_per_m2": -19.4, "asymmetry": 0.96, "isotope": "33S", "quadrupole_coupling_size_MHz": 32.5, "highest_NQR_line_MHz": 18.6}, "S2": {"Vzz_1e21_V_per_m2": -20.1, "asymmetry": 0.89, "isotope": "33S", "quadrupole_coupling_size_MHz": 33.8, "highest_NQR_line_MHz": 19.0}}}, "ground_state": {"method": "r²SCAN+rVV10", "program": "dft", "energy_above_hull_meV_per_atom": 210, "magnetic_order": "none"}, "notes_on_the_results": {"notes": ["By Löwdin's projections, N1's p orbital along the axis of Vzz holds 1.57 electrons, and the two across it 1.09 each on average; N2's p orbital along the axis of Vzz holds 1.54 electrons, and the two across it 1.18 each on average; N3's p orbital along the axis of Vzz holds 1.51 electrons, and the two across it 1.18 each on average. These counts move charge from anions to cations, so they compare only between sites with like neighbours, and to about 0.03 electron. In our tests such counts followed large changes of a gradient, but not always those of about 10%.", "Where the asymmetry is near 1, Vzz's sign and axis say little.", "The remaining notes are on the crystal's structure and ground state.", "The crystal's relaxation moved far from the starting structure.", "Its volume ends 8% smaller and its cell's b ends 6% shorter than in the measured structure from which it began. The calculation leaves out thermal and zero-point expansion."]}, "run_times": {"this_property": ["r²SCAN+rVV10 single point with electric field gradients (68 atoms, 72 k-points): 34 s on 16 vCPUs (AMD EPYC).", "r²SCAN+rVV10 single point (68 atoms, 72 k-points): 50 s on 16 vCPUs (AMD EPYC).", "Together these used 22 vCPU-minutes."]}}